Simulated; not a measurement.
{"formula": "Y3RhAu", "space_group": "P2_1/c", "property": "Bader charges", "method": {"name": "r²SCAN, with Bader's analysis of the density", "program": "our DFT code", "known_error": "In our tests on over 100 crystals, our DFT code's and VASP's mean charges of an element differed by 0.01 e in the median, and by about 0.3 e at most, in perchlorates, where our DFT code's match a calculation with all the electrons."}, "notes": ["Sites are numbered by element in the order of the structure's list, and are given only where an element's atoms differ by 0.05 e or more.", "A Bader charge is not an oxidation state: in a salt it's usually smaller, and in an alloy it also counts how the atoms share the space.", "Our own script averages the atoms' charges, and gives any maximum of the density on a bond between two like atoms of a non-metal or metalloid to those atoms.", "Electrons between the atoms, as in an electride, count as an atom's unless the density has a maximum there.", "The values leave out spin–orbit coupling."], "structure": {"cell": {"a": 8.781, "b": 7.23, "c": 8.227, "beta": 104.59}, "sites": [["Y", "4e", 0.0445, 0.006, 0.2157], ["Y", "4e", 0.277, 0.6495, 0.1018], ["Y", "4e", 0.3467, 0.1824, 0.989], ["Rh", "4e", 0.0606, 0.1875, 0.519], ["Au", "4e", 0.4138, 0.5402, 0.8127]], "relaxed_in": "r²SCAN", "starting_structure": "a calculated one from the Alexandria database"}, "values": {"mean_charges_e": {"Y": 1.51, "Rh": -2.3, "Au": -2.22}, "charges_of_unlike_sites_e": {"Y1": 1.46, "Y2": 1.52, "Y3": 1.53}, "mean_basin_volumes_Å3": {"Y": 18.6, "Rh": 33.1, "Au": 37.5}}, "ground_state": {"method": "r²SCAN", "program": "our DFT code", "energy_above_hull_meV_per_atom": 32, "magnetic_order": "none"}, "run_times": {"this_property": ["Our DFT code, r²SCAN single point with Bader charges (20 atoms, 200 k-points): 68 s on 16 vCPUs (Intel Xeon)."]}}